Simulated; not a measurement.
{"film": "amorphous In–Ga oxide (In:Ga = 2:1)", "defect": "an oxygen vacancy", "series": "Oxygen vacancies in amorphous In–Ga oxide (In:Ga = 2:1), from site to site", "method": "Plane-wave PAW DFT in our DFT code, at the one k-point (¼, ¼, ¼) and at the film's own fixed lattice. r²SCAN found the structures, with the middle of a smooth cutoff at 330 eV in the searches and then at 540 eV. HSE06, DD-PBE0 and HISS are single points at those structures, at 510 eV. DD-PBE0 has 1/ε∞ = 0.259 of exact exchange, by the film's calculated ε∞, and HISS is a double range-separated hybrid. An even number of electrons was relaxed without spin, and then tested for a lower magnetic state in r²SCAN, but in the hybrids only at saddles with a narrow gap. \"HSE06, relaxed\" is no single point, but has each structure converged again in HSE06. At each charge DFT relaxed starting structures about the site, and for a full shell that stayed there a learned potential proposed more. The lowest form at the site was taken, which needn't be the lowest in the cell. Where hops were searched, it then settled, step by step, into any lower minimum that it reaches with its electrons kept, either over less than 0.2 eV or, if that minimum is no hop away, by a way no higher than its lowest hop. Values are for the settled form unless they say otherwise. A vacancy lies at that O site of the perfect film which is left over when all O are matched to those by the least movement, so it can move while trapped electrons stay on some of the same metals. An ionised one often settles at another site, and its main level then includes that move. Annealing, which wasn't done, would let an ionised one find lower sites and the glass close up further about it, and so raise its levels. A formation energy has the Fermi level at the conduction edge, counts O from ½O₂ and H from ½H₂ at rest, and has Kumagai and Oba's correction for a charge's images. A level (q/q′) is the Fermi level at which those charges tie. Levels are counted from the same method's conduction edge in the perfect cell, with its atoms at rest, so a negative one is in the gap and a positive one in the band. That edge is at Γ, from a 2×2×2 mesh. Electrons that spread over more than a quarter of the atoms are the band's, and give no value. Atoms' shares and charges, lengths and harmonic wavenumbers are r²SCAN's. A free energy adds the ideal gas and three modes for each atom that comes or goes, and no other change in the film's vibrations or edges. To see whether the glass itself had relaxed, each full shell's form was undone, with any missing O put back in the best of up to 25 holes. A form one hop away wasn't, and may include such a gain. It's the end of one of the lowest few hops, and others may end lower. In, Ga and Zn count as bonded to O within 2.65, 2.35 and 2.5 Å, and to H within 2.45, 2.2 and 2.25. A bond to O is broken or made if it passes that by 0.15 Å on both sides. Coordinates are in Å from the O, the vacant site, the H or the middle of two H.", "film's_making": "The film is modelled by 8 cubic, periodic and stoichiometric cells of 180 atoms, with no surface and no hydrogen of their own. A learned potential cooled each from a melt, at 10 K/ps from 1,900 to 700 K, at no pressure. r²SCAN relaxed the cells to zero pressure, though a cube keeps a shear stress of about 1 GPa, and aged them: it put a vacancy (neutral, and +2) or a proton at each O, or a hydride beside each metal atom, relaxed, undid that and relaxed again, and kept any form that was over 0.04 eV lower with no O–O or metal–metal bond. A wider search can still find lower ones. A sputtered or ALD film isn't made so, and its structure may differ.", "known_errors": "At 34 sites r²SCAN's search was repeated with twice the effort and another seed. Of their 60 forms, 49 kept their energy within 0.05 eV. Seven came out lower, by up to 0.4 eV (about 30% of r²SCAN's gap), and four higher, by up to 0.75. Forms in five compositions were relaxed again in cells eight times as large, in r²SCAN at the lower cutoff and with no new search. Some bare vacancies then gave their electrons to the band, and fell by 0.4 to 1.5 eV (30% of r²SCAN's gap or more), so the small cell can hold forms that a film wouldn't. They were all three neutral ones whose filled level lay within 0.3 eV of the conduction edge, three of 13 from there to 0.7, and seven of nine at +1 within 0.6, but none of 13 deeper forms. With electrons kept at the defect, 39 levels moved by 0.05 eV (root mean square; 4% of that gap), and 81 formation energies by 0.06, but 20 others, in which more than five atoms move over 0.5 Å, by 0.18 (15%). At the same structures, 16 r²SCAN levels differed in VASP by 0.04 eV, and 40 formation energies by 0.07 (root mean squares; 3 and 5% of the gap). From each method's conduction edge, 29 levels lay on average 0.57 eV higher in r²SCAN than in the RPA with G₀W₀'s edge, and 0.40 higher in HSE06 (19 and 14% of G₀W₀'s gap). DD-PBE0's and HISS's differed from the RPA's by 2 and 5% of it (root mean squares), though their gaps are 17% wider. Where the ionised vacancy barely stays at its site, how far it settles depends on the search. ", "lab_check": "We found no measured thermodynamic level or formation energy of this defect in an amorphous film, so those and their trends with composition are unchecked. In crystalline ZnO, each method makes the vacancy deep, with no stable +1 charge, as is observed. Its filled level's depth there was 32% (1.0 eV) less than its absorption peak's energy in HSE06, which misses our bar of 0.8 eV, and 9 to 11% less in DD-PBE0 and HISS. With no bar set, 53 neutral vacancies' filled levels in amorphous InGaZnO₄ were compared with the mean optical depths of states in two sorts of transistor, which were put down to vacancies only by comparison with DFT. On average HSE06's were 17 and 31% too shallow, DD-PBE0's 36 and 13% too deep, and HISS's within 15%. HSE06's gap of amorphous InGaZnO₄ is 21% under measured ones, and DD-PBE0's and HISS's are 8 to 9% over.", "cell": {"atoms": "In48 Ga24 O108", "side_Å": 13.11, "film's_density_g/cm³": 6.44}, "site": "cell 8, site 142 (In2Ga), an O that was chosen at random, apart from its cell's others", "that_O_in_the_perfect_film": {"its_metals_(and_how_many_O_each_has)": "Ga at 1.81 Å (4 O), In at 2.14 Å (6 O), In at 2.28 Å (6 O)", "Bader_charge_e": -1.31, "electron's_potential_energy_over_the_mean_at_O_eV": 0.43, "atoms_within_3.5_Å_xyz": "O 0.00 0.00 0.00; Ga 0.89 -1.27 0.94; In -1.97 -0.60 -0.60; In 0.32 1.81 -1.34; O -1.88 1.54 -0.80; O 2.11 -1.82 -0.40; O -1.06 -1.15 -2.43; O 1.09 -0.72 2.68; O 1.58 0.44 -2.50; O -2.47 -0.78 1.74; O -0.09 -2.86 1.26; In 0.99 -1.56 -2.53; O 0.89 2.56 1.71; O 2.40 2.23 -0.69; In -1.29 2.90 1.11; Ga 2.60 1.91 1.25"}, "cell's_gap_eV": {"r²SCAN": 1.36, "HSE06": 2.33, "DD-PBE0": 3.1, "HISS": 3.3, "HSE06, relaxed": 2.37}, "calculated_static_permittivity_in_the_correction": 14.8, "charges": [{"charge": "+2", "starting_structures": "28, of which 4 went to another place or bonding", "film's_change": {"furthest_move": "O by 0.82 Å", "move_over_0.5_Å": "5 O, 1 In and 1 Ga", "bonds_broken": "5 In–O and 1 Ga–O", "bonds_made": "5 In–O and 2 Ga–O"}, "atoms_within_3.5_Å_xyz": "O -1.57 1.31 -0.88; O 1.90 -1.67 -0.53; Ga 1.32 -1.81 1.32; In 0.42 2.09 -1.57; In -2.39 -0.67 -1.23; O 0.63 -0.79 2.65; O -0.98 -1.26 -2.63; O 0.89 2.47 1.61; O 1.33 0.58 -2.77; In 1.07 -1.53 -2.62; O -0.05 -3.09 1.17; O -2.11 -2.56 -0.13; O 2.46 2.15 -0.76; In -1.26 2.92 1.07; Ga 2.64 1.88 1.25", "formation_energy_eV": {"r²SCAN": 2.27, "HSE06": 2.34, "DD-PBE0": 3.03, "HISS": 3.38, "HSE06, relaxed": 2.44}, "of_which_the_images'_correction_in_r²SCAN_eV": 0.33, "a_lower_form_one_hop_away": {"hop": "the vacancy moves", "barrier_in_r²SCAN_eV": 0.86, "formation_energy_eV": {"r²SCAN": 1.46, "HSE06": 1.55, "DD-PBE0": 2.24, "HISS": 2.61, "HSE06, relaxed": 1.63}}}, {"charge": "+1", "starting_structures": "3, of which 2 gave electrons to the conduction band", "trapped_electrons": {"of_the_highest_filled_level": "Ga with 3 O has 27% (and gains 0.45 e), In with 5 O has 10% (and gains 0.16 e)", "closest_of_those_metals": "Ga–In at 3.27 Å, against 3.31 in the perfect film"}, "film's_change": {"furthest_move": "In by 0.31 Å"}, "trapped_electrons'_Kohn–Sham_level_eV": {"r²SCAN": -0.45, "HSE06": -0.88, "DD-PBE0": -1.58, "HISS": -1.41, "HSE06, relaxed": -0.93}, "formation_energy_eV": {"r²SCAN": 3.54, "HSE06": 3.52, "DD-PBE0": 3.89, "HISS": 4.3, "HSE06, relaxed": 3.57}, "of_which_the_images'_correction_in_r²SCAN_eV": 0.11}, {"charge": "0", "starting_structures": "32, of which 10 gave electrons to the conduction band", "trapped_electrons": {"of_the_highest_filled_level": "Ga with 3 O has 25% (and gains 0.74 e), In with 5 O has 14% (and gains 0.38 e)", "closest_of_those_metals": "Ga–In at 2.77 Å, against 3.31 in the perfect film"}, "film's_change": {"furthest_move": "Ga by 0.35 Å"}, "atoms_within_3.5_Å_xyz": "Ga 0.56 -1.26 0.83; In -1.81 -0.70 -0.50; O -1.62 1.49 -0.77; In 0.39 2.11 -1.45; O 1.99 -1.73 -0.43; O 1.01 -0.72 2.57; O -1.04 -1.18 -2.42; O 1.46 0.53 -2.48; O 0.86 2.52 1.63; In 1.01 -1.52 -2.54; O -2.51 -0.85 1.87; O -0.12 -2.99 1.30; In -1.29 2.92 1.10; O 2.43 2.28 -0.71; Ga 2.61 1.93 1.23", "trapped_electrons'_Kohn–Sham_level_eV": {"r²SCAN": -0.54, "HSE06": -1.04, "DD-PBE0": -1.75, "HISS": -1.55, "HSE06, relaxed": -1.16}, "formation_energy_eV": {"r²SCAN": 3.44, "HSE06": 3.21, "DD-PBE0": 3.25, "HISS": 3.65, "HSE06, relaxed": 3.22}}], "level_(+2/0)_from_the_conduction_edge_eV": {"r²SCAN": 0.59, "HSE06": 0.44, "DD-PBE0": 0.11, "HISS": 0.13, "HSE06, relaxed": 0.39}, "that_level_with_the_lower_forms_one_hop_away_eV": {"r²SCAN": 0.99, "HSE06": 0.83, "DD-PBE0": 0.5, "HISS": 0.52, "HSE06, relaxed": 0.79}, "stable_charge_at_the_conduction_edge,_before_any_hop": {"r²SCAN": "+2", "HSE06": "+2", "DD-PBE0": "+2", "HISS": "+2", "HSE06, relaxed": "+2"}, "those_methods_agree_on_it": true, "levels_with_every_charge_at_the_chosen_site_eV": {"(+2/+1)": {"r²SCAN": 1.27, "HSE06": 1.18, "DD-PBE0": 0.86, "HISS": 0.92, "HSE06, relaxed": 1.13}, "(+1/0)": {"r²SCAN": -0.1, "HSE06": -0.31, "DD-PBE0": -0.64, "HISS": -0.65, "HSE06, relaxed": -0.35}}, "correlation_energy_U_there,_the_second_electron's_level_less_the_first's_eV": {"r²SCAN": -1.37, "HSE06": -1.49, "DD-PBE0": -1.51, "HISS": -1.57, "HSE06, relaxed": -1.47}, "notes": ["At charge +2, the film doesn't go back once the defect is undone, but in r²SCAN stays 0.39 eV over where it began.", "At charge +1, in r²SCAN, the highest filled level lies over the conduction edge or within 0.6 eV of it, so in a larger cell the band may take its electrons."], "note_on_the_runs": "A run of rough relaxations has up to four, with the time of all and the steps of the longest.", "run_times": ["rough r²SCAN relaxations of a search, in our DFT code, 28 runs (179 to 180 atoms): 48 to 726 s each on 8 vCPUs (AMD EPYC).", "relaxations with a learned potential, and not DFT, 2 runs (179 atoms): 3 to 9 s each on one shared H100.", "r²SCAN relaxation and single point, in our DFT code, 5 runs (179 to 180 atoms): 176 to 402 s each on 8 vCPUs (AMD EPYC).", "single points in HSE06, DD-PBE0, HISS, with the search for lower states, in our DFT code, 4 runs (179 to 180 atoms): 38 to 134 s each on one H200.", "HSE06 relaxation and single point, in our DFT code, 4 runs (179 to 180 atoms): 20 to 53 s each on one H200.", "the molecule O₂ in each method, in our DFT code (2 atoms): 82 s on one H200.", "r²SCAN force constants by finite differences, in our DFT code (180 atoms): 214 s on 8 vCPUs (AMD EPYC).", "single points in r²SCAN, HSE06, DD-PBE0, HISS, with the search for lower states, in our DFT code (180 atoms): 149 s on one H200.", "single points in HSE06, with the search for lower states, in our DFT code (180 atoms): 36 s on one H200."]}